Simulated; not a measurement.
{"formula": "Sr2CaGaO", "space_group": "P4/mmm", "property": "electric field gradients and quadrupole couplings", "method": {"name": "r²SCAN+rVV10", "program": "dft", "known_error": "In our tests on 74 crystals, none a known magnet or with a U, 83 quadrupole couplings lay typically 10% from the measured ones, but small ones can be far off, and in four salts with nearly degenerate d orbitals Fe's Mössbauer splittings were mostly 1.6 to 3 times too large."}, "notes": ["The gradients are for atoms at rest. Vzz is the tensor's principal value of largest size. A coupling is the size of eQVzz/h, for the isotope's tabulated quadrupole moment Q (Stone, IAEA, INDC(NDS)-0833, 2021).", "The gradients are those of the magnetic state, whose order, uneven filling of the orbitals or slight distortion can give a site a gradient or an asymmetry that the structure's symmetry forbids. Where it makes a site's atoms differ, the largest is given. An NQR line leaves out the hyperfine field of that order, which would split it."], "caution": "Some of these results are doubtful; see the notes after them.", "values": {"sites": {"Sr": {"Vzz_1e21_V_per_m2": -4.58, "asymmetry": 0.21, "isotope": "87Sr", "quadrupole_coupling_size_MHz": 33.8, "highest_NQR_line_MHz": 5.61}, "Ca": {"Vzz_1e21_V_per_m2": -7.32, "asymmetry": 0.0, "isotope": "43Ca", "quadrupole_coupling_size_MHz": 7.22, "highest_NQR_line_MHz": 1.55}, "Ga": {"Vzz_1e21_V_per_m2": 8.39, "asymmetry": 0.0, "Vzz_axis": "along c", "isotope": "69Ga", "quadrupole_coupling_size_MHz": 34.7, "highest_NQR_line_MHz": 17.4}, "O": {"Vzz_1e21_V_per_m2": -1.13, "asymmetry": 0.0, "isotope": "17O", "quadrupole_coupling_size_MHz": 0.698, "highest_NQR_line_MHz": 0.209}}}, "structure": {"cell": {"a": 5.192, "c": 4.615}, "sites": [["Sr", "2e", 0, 0.5, 0.5], ["Ca", "1a", 0, 0, 0], ["Ga", "1c", 0.5, 0.5, 0], ["O", "1b", 0, 0, 0.5]], "relaxed_in": "r²SCAN+rVV10", "starting_structure": "a calculated one from the Alexandria database"}, "ground_state": {"method": "r²SCAN+rVV10", "program": "dft", "energy_above_hull_meV_per_atom": 70, "magnetic_order": "antiferromagnetic"}, "notes_on_the_results": {"notes": ["At Ga, a coarser mesh of k-points changes the gradient by 6%.", "By Löwdin's projections, Ga's p orbital along the axis of Vzz holds 0.68 electrons, and the two across it 0.94 each on average. These counts move charge from anions to cations, so they compare only between sites with like neighbours, and to about 0.03 electron. In our tests such counts followed large changes of a gradient, but not always those of about 10%.", "At Sr, Ca and O, a coarser mesh of k-points may change the gradient by up to a quarter, or by 0.04 × 10²¹ V/m² where it is small.", "The remaining notes are on the crystal's structure and ground state.", "Only some starts reach its moments, and DFT often gives such a metal moments that the real one lacks, so this one's may not be real."]}, "run_times": {"this_property": ["r²SCAN+rVV10 single point with electric field gradients, 2 runs (10 atoms, spin-polarised): 32 s (720 k-points) and 39 s (1,536 k-points) on 16 vCPUs (AMD EPYC).", "r²SCAN+rVV10 single point, 2 runs (10 atoms, 384 k-points, spin-polarised): 23 to 47 s each on 16 vCPUs.", "Together these used 38 vCPU-minutes."]}}